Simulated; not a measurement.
{"formula": "Na2Li2PdO4", "space_group": "C2/m", "property": "relaxed structure and formation energy", "method": {"name": "r²SCAN", "program": "dft", "known_error": "On oxides and halides in our tests, it missed measured formation enthalpies by 0.07 eV per atom and volumes by 1% on average. Its competing phases and elements may have used any of our builds. Put on one zero, their energies agreed within 0.13 meV per atom in nine of ten, but about one magnetic run in fifty ended in another state."}, "notes": ["A learned potential took the relaxation's first steps, and DFT finished it. No distortion of lower symmetry was looked for, except any that an order of spins or orbitals brings, so the crystal may be unstable against one.", "The hull is built from a list of measured and predicted phases of these elements, in the same method. Most of those were relaxed by a learned potential and then loosely by DFT, which in a few left the potential's cell as it was.", "In our tests the cohesive energies of 22 transition metals missed by 0.4 eV per atom on average, and a compound carries its elements' errors in proportion.", "A label such as O1 counts that element's sites, in the structure's order.", "The formation energy is relative to bcc Na, bcc Li, fcc Pd (ferromagnetic in r²SCAN, unlike the real metal; the moments lower that metal by about 10 meV per Pd atom) and O₂ molecules.", "Our list of phases has no other structure of this formula, so none was compared.", "In our tests on compounds of Rh, Ir, Pd, Pt or Au with oxygen or a halogen, the gap in r²SCAN was typically 30 to 50% narrower than HSE06's, which may itself be too wide."], "structure": {"cell": {"a": 11.508, "b": 3.123, "c": 5.874, "beta": 116.83}, "sites": [["Na", "4i", 0.1502, 0, 0.5325], ["Li", "4i", 0.3234, 0, 0.0189], ["Pd", "2a", 0, 0, 0], ["O", "4i", 0.2011, 0, 0.1698], ["O", "4i", 0.4977, 0, 0.7723]], "relaxed_in": "r²SCAN", "before_relaxation": {"source": "a calculated one from the Alexandria database", "space_group": "C2/m", "cell": {"a": 11.746, "b": 3.184, "c": 6.029, "beta": 117.71}, "sites": [["Na", "4i", 0.1526, 0, 0.5309], ["Li", "4i", 0.3246, 0, 0.0213], ["Pd", "2a", 0, 0, 0], ["O", "4i", 0.2024, 0, 0.1696], ["O", "4i", 0.4951, 0, 0.7727]]}}, "values": {"formation_energy_eV_per_atom": -1.434, "energy_above_hull_meV_per_atom": 61, "cohesive_energy_eV_per_atom": 3.74, "band_gap_eV": 1.27, "gap_is_direct": false, "least_direct_gap_eV": 1.51, "density_g_per_cm3": 4.06, "volume_Å3_per_atom": 10.47, "magnetic_order": "none", "dimensions_of_bonding": 3, "is_polar": false, "nearest_neighbours_Å": {"Li–O": 1.86, "Pd–O": 2.05, "Na–O": 2.39}, "neighbours": {"Na": "7 O (5 at 2.39 to 2.45 and 2 at 3.12 Å), 3 Li (1 at 2.64 and 2 at 2.96 Å), 1 Pd at 2.81 Å and 4 Na (2 at 2.94 and 2 at 3.12 Å) [2 more O at 3.52 to 3.59 Å]", "Li": "4 O (3 at 1.86 and 1 at 1.97 Å) [LiO₄ tetrahedron, angles 103 to 120°]", "Pd": "6 O (4 at 2.05 and 2 at 2.07 Å) [PdO₆ octahedron, angles 81 to 99°]", "O1": "3 Li (2 at 1.86 and 1 at 1.97 Å), 1 Pd at 2.07 Å and 3 Na (2 at 2.39 and 1 at 2.45 Å)", "O2": "1 Li at 1.86 Å, 2 Pd at 2.05 Å and 4 Na (2 at 2.41 and 2 at 3.12 Å)"}, "shortest_distances_of_other_pairs_Å": {"Li–Li": 2.24, "Li–Pd": 2.61, "Pd–Pd": 3.12}, "lowest_mixture_of_other_formulas": [{"formula": "Na2PdO3", "space_group": "Fddd", "share_of_atoms": 0.667, "formation_energy_eV_per_atom": -1.252, "structure_is_by_analogy": true}, {"formula": "Li2O", "space_group": "Fm-3m", "share_of_atoms": 0.333, "formation_energy_eV_per_atom": -1.982, "structure_is_from": "the Materials Project"}], "energy_above_that_mixture_meV_per_atom": 61}, "notes_on_the_results": {"notes": ["Through its 7 O, Na shares faces with 3 Na and 1 Pd, edges with 4 Na, 3 Li and 1 Pd, and corners with 7 Li and 6 Pd. Through its 4 O, Li shares edges with 3 Na, 2 Li and 2 Pd, and corners with 7 Na, 2 Li (Li–O–Li 114°) and 1 Pd. Through its 6 O, Pd shares faces with 2 Na, edges with 2 Na, 4 Li and 2 Pd, and corners with 12 Na and 2 Li.", "No moments survive from a start with parallel spins.", "The band gap is indirect, from the zone-boundary point k = (1, 0, 0) to a point near k = (0.58, 0.31, −0.5). The least direct gap lies at the zone-boundary point k = (1, 0, 0). Here k is in the reciprocal axes of the conventional cell."]}, "run_times": {"relaxation_and_ground_state": ["The learned potential PET-MAD, first guess at the structure, which DFT may not use (9 atoms): 20 s on 4 vCPUs (AMD EPYC).", "r²SCAN single point, 2 runs (9 atoms): 6 s (108 k-points, spin-polarised) and 15 s (432 k-points) on 4 vCPUs (Intel Xeon).", "r²SCAN relaxation (9 atoms, 108 k-points, 7 steps): 8 s on 4 vCPUs (Intel Xeon).", "r²SCAN single point with band energies, 3 runs (9 atoms, 96 k-points): from 8 s (bands at 30 k-points) to 15 s (bands at 181 k-points) on 4 vCPUs (Intel Xeon), summing to 34 s.", "Together these used 5.5 vCPU-minutes."]}}